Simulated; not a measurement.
{"series": "Permittivity and gap: Ruddlesden–Popper A₃Zr₂O₇, as a (001) film at 0% biaxial strain", "what_changes": "A", "about": "These values are gathered from the members' own records, and the series may have further members that aren't given here. A pair of members is compared in the methods that have both. The methods disagree on it if two put it in opposite orders, each by more than any stated margin, and it's otherwise too close to tell if one is within that margin. Signs are counted likewise. A percentage is null where the mean size is within the margin. Agreement between methods doesn't show that they're right.", "quantities": [{"quantity": "1000 over the static permittivity normal to the film", "methods_and_checks": ["DFT in VASP at 0 K, in small ordered cells, from structures that the learned potential PET-MAD proposed. Each functional has its own relaxations. A ferroelectric cell's permittivity is that of one frozen domain. So a dopant or strain that makes it more polar can lower it here, and yet raise it at room temperature, by bringing the Curie point nearer. No such permittivity has a check against measurements. Of the checks against measurements that bear on such cells, r²SCAN+rVV10 passed 2 and missed 1, as the members' records say."], "members": [{"member": "Ba", "note": "Its own record lists a doubt.", "r²SCAN+rVV10": 42.0, "PBEsol": 38.9, "LDA": 41.4}, {"member": "Ca", "note": "By formal charges, its ions' shifts give a polarisation in µC/cm² of 13.9 in r²SCAN+rVV10, 14.4 in PBEsol and 14.9 in the LDA.", "r²SCAN+rVV10": 46.0, "PBEsol": 42.3, "LDA": 42.6}, {"member": "Sr", "note": "By formal charges, its ions' shifts give a polarisation in µC/cm² of 5.5 in r²SCAN+rVV10, 6.6 in PBEsol and 6.9 in the LDA.", "r²SCAN+rVV10": 55.0, "PBEsol": 52.2, "LDA": 55.0}], "agreement": {"margin": 0.6, "all methods": {"on_each_member's_sign": {"agree": 3, "disagree": 0}, "on_each_pair's_order": {"agree": 3, "disagree": 0}}, "PBEsol against r²SCAN+rVV10": {"on_each_member's_sign": {"agree": 3, "disagree": 0}, "on_each_pair's_order": {"agree": 3, "disagree": 0}, "mean_difference": -3.2, "mean_absolute_difference_as_percent_of_the_mean_size": 6.7, "mean_absolute_difference_in_changes_between_members_as_percent_of_their_mean_size": 6.9}, "LDA against r²SCAN+rVV10": {"on_each_member's_sign": {"agree": 3, "disagree": 0}, "on_each_pair's_order": {"agree": 3, "disagree": 0}, "mean_difference": -1.33, "mean_absolute_difference_as_percent_of_the_mean_size": 2.8, "mean_absolute_difference_in_changes_between_members_as_percent_of_their_mean_size": 26.2}}}, {"quantity": "1000 over the mean static permittivity", "methods_and_checks": ["DFT in VASP at 0 K, in small ordered cells, from structures that the learned potential PET-MAD proposed. Each functional has its own relaxations. A ferroelectric cell's permittivity is that of one frozen domain. So a dopant or strain that makes it more polar can lower it here, and yet raise it at room temperature, by bringing the Curie point nearer. No such permittivity has a check against measurements. Of the checks against measurements that bear on such cells, r²SCAN+rVV10 passed 2 and missed 1, as the members' records say."], "members": [{"member": "Ba", "note": "Its own record lists a doubt.", "r²SCAN+rVV10": 27.6, "PBEsol": 22.8, "LDA": 25.1}, {"member": "Ca", "note": "By formal charges, its ions' shifts give a polarisation in µC/cm² of 13.9 in r²SCAN+rVV10, 14.4 in PBEsol and 14.9 in the LDA.", "r²SCAN+rVV10": 40.1, "PBEsol": 36.8, "LDA": 39.5}, {"member": "Sr", "note": "By formal charges, its ions' shifts give a polarisation in µC/cm² of 5.5 in r²SCAN+rVV10, 6.6 in PBEsol and 6.9 in the LDA.", "r²SCAN+rVV10": 37.5, "PBEsol": 35.6, "LDA": 39.3}], "agreement": {"margin": 0.5, "all methods": {"on_each_member's_sign": {"agree": 3, "disagree": 0}, "on_each_pair's_order": {"agree": 2, "disagree": 0, "too_close_to_tell": 1}}, "PBEsol against r²SCAN+rVV10": {"on_each_member's_sign": {"agree": 3, "disagree": 0}, "on_each_pair's_order": {"agree": 3, "disagree": 0}, "mean_difference": -3.33, "mean_absolute_difference_as_percent_of_the_mean_size": 9.5, "mean_absolute_difference_in_changes_between_members_as_percent_of_their_mean_size": 23.2}, "LDA against r²SCAN+rVV10": {"on_each_member's_sign": {"agree": 3, "disagree": 0}, "on_each_pair's_order": {"agree": 2, "disagree": 0, "too_close_to_tell": 1}, "mean_difference": -0.433, "mean_absolute_difference_as_percent_of_the_mean_size": 4.7, "mean_absolute_difference_in_changes_between_members_as_percent_of_their_mean_size": 34.4}}}, {"quantity": "the permittivity between fields of ±1 MV/cm normal to the film", "methods_and_checks": ["DFT in VASP at 0 K, in small ordered cells, from structures that the learned potential PET-MAD proposed. Each functional has its own relaxations. For such cells it has no check against measurements."], "members": [{"member": "Ba", "note": "Its own record lists a doubt.", "r²SCAN+rVV10": 23.8, "PBEsol": 25.7, "LDA": 24.3}, {"member": "Ca", "r²SCAN+rVV10": 21.7, "PBEsol": 23.7, "LDA": 23.5}, {"member": "Sr", "r²SCAN+rVV10": 18.2, "PBEsol": 19.1, "LDA": 18.2}], "agreement": {"margin": 0.7, "all methods": {"on_each_member's_sign": {"agree": 3, "disagree": 0}, "on_each_pair's_order": {"agree": 3, "disagree": 0}}, "PBEsol against r²SCAN+rVV10": {"on_each_member's_sign": {"agree": 3, "disagree": 0}, "on_each_pair's_order": {"agree": 3, "disagree": 0}, "mean_difference": 1.6, "mean_absolute_difference_as_percent_of_the_mean_size": 7.5, "mean_absolute_difference_in_changes_between_members_as_percent_of_their_mean_size": 19.6}, "LDA against r²SCAN+rVV10": {"on_each_member's_sign": {"agree": 3, "disagree": 0}, "on_each_pair's_order": {"agree": 3, "disagree": 0}, "mean_difference": 0.767, "mean_absolute_difference_as_percent_of_the_mean_size": 3.6, "mean_absolute_difference_in_changes_between_members_as_percent_of_their_mean_size": 32.1}}}, {"quantity": "the gap, in eV", "methods_and_checks": ["DFT in VASP at 0 K, in small ordered cells, from structures that the learned potential PET-MAD proposed. Each functional has its own relaxations, but for the hybrids and any G₀W₀, which are on the r²SCAN+rVV10 structures. Of the checks against measurements that bear on such cells, HSE06 passed 1 and missed none, as the members' records say."], "members": [{"member": "Ba", "note": "Its own record lists a doubt.", "r²SCAN+rVV10": 3.72, "PBEsol": 3.18, "LDA": 3.18, "HSE06": 4.72, "dielectric-dependent hybrid": 5.13}, {"member": "Ca", "r²SCAN+rVV10": 4.55, "PBEsol": 4.0, "LDA": 4.01, "HSE06": 5.67, "dielectric-dependent hybrid": 6.22}, {"member": "Sr", "r²SCAN+rVV10": 4.34, "PBEsol": 3.78, "LDA": 3.8, "HSE06": 5.4, "dielectric-dependent hybrid": 5.96}], "agreement": {"margin": 0.02, "all methods": {"on_each_member's_sign": {"agree": 3, "disagree": 0}, "on_each_pair's_order": {"agree": 3, "disagree": 0}}, "PBEsol against r²SCAN+rVV10": {"on_each_member's_sign": {"agree": 3, "disagree": 0}, "on_each_pair's_order": {"agree": 3, "disagree": 0}, "mean_difference": -0.55, "mean_absolute_difference_as_percent_of_the_mean_size": 13.1, "mean_absolute_difference_in_changes_between_members_as_percent_of_their_mean_size": 2.4}, "LDA against r²SCAN+rVV10": {"on_each_member's_sign": {"agree": 3, "disagree": 0}, "on_each_pair's_order": {"agree": 3, "disagree": 0}, "mean_difference": -0.54, "mean_absolute_difference_as_percent_of_the_mean_size": 12.8, "mean_absolute_difference_in_changes_between_members_as_percent_of_their_mean_size": 0.0}, "HSE06 against r²SCAN+rVV10": {"on_each_member's_sign": {"agree": 3, "disagree": 0}, "on_each_pair's_order": {"agree": 3, "disagree": 0}, "mean_difference": 1.06, "mean_absolute_difference_as_percent_of_the_mean_size": 25.2, "mean_absolute_difference_in_changes_between_members_as_percent_of_their_mean_size": 14.5}, "dielectric-dependent hybrid against r²SCAN+rVV10": {"on_each_member's_sign": {"agree": 3, "disagree": 0}, "on_each_pair's_order": {"agree": 3, "disagree": 0}, "mean_difference": 1.57, "mean_absolute_difference_as_percent_of_the_mean_size": 37.3, "mean_absolute_difference_in_changes_between_members_as_percent_of_their_mean_size": 31.3}}}]}